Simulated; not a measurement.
{"formula": "Fe2ZnC", "space_group": "R3m", "property": "magnetic ground state among collinear orders", "method": {"name": "r²SCAN", "program": "dft", "known_error": "On metals of V to Ni other than oxides and halides in our tests, it told rightly whether a magnet has a net moment or is an antiferromagnet in 82 of 96, made strong magnets' net moments 14% too large on average, and gave moments to 13 of 22 that have no magnetic order. Its competing phases and elements may have used any of our builds. Put on one zero, their energies agreed within 0.13 meV per atom in nine of ten, but about one magnetic run in fifty ended in another state."}, "notes": ["The moments are spins alone, and a site's is that within a sphere whose radius is about 0.4 of its atom's shortest bond.", "A label such as Fe1 counts that element's sites, in the structure's order.", "Moments that are too large can reverse the polarisation's sign, as they do in iron.", "r²SCAN puts the magnetic metals Cr, Fe and Co too low in energy beside many of their compounds, so one that has been made can seem unstable, most of all where that element is among its competing phases.", "In our tests r²SCAN made most magnetic metals' net moments too large, a few by over half. A weak moment can be several times too large, and even a large one may not be real."], "caution": "Some of these results are doubtful; see the notes after them.", "values": {"magnetic_order": "ferromagnetic", "kind_of_order_is_decided_in_this_method": true, "net_moment_μB_per_formula_unit": 3.13, "magnetisation_T": 0.87, "site_moments_μB": {"Fe1": 1.63, "Fe2": 1.59, "Zn": -0.06, "C": -0.11}, "spin_polarisation_at_fermi_level_percent": -8, "list_of_orders": [{"order": "parallel spins", "energy_meV_per_magnetic_atom": 0}, {"order": "spins opposed in none of the Fe1–Fe2 pairs at 2.63 Å and all at 4.18 Å", "energy_meV_per_magnetic_atom": 19.4}, {"order": "spins opposed in 1/6 of the Fe1–Fe2 pairs at 2.63 Å and half at 4.18 Å", "energy_meV_per_magnetic_atom": 39}, {"order": "spins opposed in all of the Fe1–Fe2 pairs at 2.63 Å and all at 4.18 Å", "energy_meV_per_magnetic_atom": 41}]}, "structure": {"cell": {"a": 2.78, "c": 18.79}, "sites": [["Fe", "3a", 0, 0, 0], ["Fe", "3a", 0, 0, 0.2223], ["Zn", "3a", 0, 0, 0.4443], ["C", "3a", 0, 0, 0.6113]], "relaxed_in": "r²SCAN", "starting_structure": "a calculated one from the Alexandria database"}, "ground_state": {"method": "r²SCAN", "program": "dft", "energy_above_hull_meV_per_atom": 179}, "notes_on_the_results": {"notes": ["By their coarse meshes of k-points, the list's energies can be several meV off.", "The polarisation is averaged over about 0.1 eV, and is negative since it favours the minority spin.", "This is the lowest state found from 16 collinear starts. The list's distances and energies, per Fe, are from rougher runs with fewer k-points, on the structure relaxed from parallel spins. With the two compared states relaxed and with the full k-points, the best other state lies 19.6 meV per Fe higher. The list leaves out further states, from +57 up."]}}